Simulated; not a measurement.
{"formula": "TmTe3", "space_group": "Cmcm", "property": "one free layer's structure and bands, and the energy to peel it off the crystal", "method": {"name": "r²SCAN+rVV10", "program": "our DFT code", "known_error": "In our tests its exfoliation energies lay within the wide scatter of measurements for three crystals and 35% under the one measurement for a fourth, and of gapless layers only graphene has been compared, whose work function it put 0.3 eV too low."}, "notes": ["The layer's values leave out spin–orbit coupling.", "The shortest contact between the crystal's layers is Te–Te.", "The layer was relaxed with about 14 Å of vacuum between its images, keeping its symmetry, and wasn't tested for distortions or unstable vibrations. Its cell is converged to about 0.3% by its stress, with any steps made between relaxations in fixed cells.", "The space group and the ground state are the bulk crystal's, as are the sizes of the errors in the later notes, though their warnings about the method hold for the layer too.", "The remaining notes are on the crystal's structure and ground state.", "Tm is calculated as trivalent, with its 4f electrons held in the core, so their moment and levels are left out. Its PAW file is pslibrary's, regenerated with an added f projector that was set by agreement with VASP.", "The ground state's values with spin–orbit coupling are our DFT code's without it, plus the changes that VASP finds in r²SCAN, since our DFT code can't add it with our PAW files that hold 4f electrons in the core."], "structure": {"free_layer": {"layer_group_in_its_standard_setting": "pmmn", "cell": {"a": 4.232, "b": 4.353, "gamma": 90.0}, "columns": ["element", "x", "y", "height_Å"], "atoms": [["Tm", 0.75, 0.75, -2.016], ["Tm", 0.25, 0.25, 2.016], ["Te", 0.25, 0.75, -4.485], ["Te", 0.75, 0.25, -4.485], ["Te", 0.25, 0.25, -1.116], ["Te", 0.75, 0.75, 1.116], ["Te", 0.25, 0.75, 4.485], ["Te", 0.75, 0.25, 4.485]], "relaxed_in": "r²SCAN+rVV10"}, "bulk_crystal": {"cell": {"a": 4.236, "b": 25.43, "c": 4.345}, "sites": [["Tm", "4c", 0, 0.1707, 0.25], ["Te", "4c", 0, 0.2939, 0.25], ["Te", "4c", 0, 0.5735, 0.25], ["Te", "4c", 0, 0.9264, 0.25]], "relaxed_in": "r²SCAN+rVV10", "starting_structure": "a measured one from the Crystallography Open Database"}}, "values": {"exfoliation_energy_meV_per_Å2": 23.9, "exfoliation_energy_meV_per_atom": 55, "layer_band_gap_eV": 0.0, "layer_states_at_fermi_level_per_eV_per_atom": 0.19, "layer_work_function_eV": 4.91, "layer_magnetic_order_without_4f_moments": "none", "layer_thickness_between_outermost_nuclei_Å": 8.97, "layer_strain_when_freed_percent": {"least": -0.1, "greatest": 0.2}, "layer_spacing_in_the_crystal_Å": 12.72, "shortest_contact_between_layers_Å": 4.3}, "ground_state": {"method": "r²SCAN+rVV10", "program": "our DFT code", "energy_above_hull_meV_per_atom": 3, "magnetic_order_without_4f_moments": "none"}, "run_times": {"this_property": ["Our DFT code, r²SCAN+rVV10 single point, 7 runs (8 atoms): from 20 s (169 k-points, spin-polarised, cell with vacuum) to 45 s (1,014 k-points) on 16 vCPUs (AMD EPYC), summing to 3.4 min.", "Our DFT code, r²SCAN+rVV10 single point, 2 runs (8 atoms, 169 k-points, cell with vacuum): 24 to 25 s each on 4 vCPUs (AMD EPYC).", "Our DFT code, r²SCAN+rVV10 relaxation in a fixed cell, 4 runs (8 atoms, 169 k-points, cell with vacuum): from 15 s (5 steps) to 18 s (3 steps) on 16 vCPUs (AMD EPYC), summing to 64 s.", "Our DFT code, r²SCAN+rVV10 single point with band energies (8 atoms, 169 k-points, bands at 129 k-points, cell with vacuum): 26 s on 16 vCPUs (AMD EPYC).", "Together these used 81 vCPU-minutes."]}}